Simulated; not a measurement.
{"material": "amorphous Lu₀.₈B₀.₂O₁.₅ on GaN", "family": "amorphous insulators on GaN and silicon carbide", "design": {"channel": "GaN", "host": "Lu", "guest": "B", "share": 0.2, "nitrogen": 0}, "what": "one periodic stack of amorphous Lu₀.₈B₀.₂O₁.₅ and GaN(0001), with two interfaces", "formula": "Ga120Lu35B9H18N120O75", "method": "Quenched from the melt with the learned potential PET-MAD, and partly relaxed in r²SCAN with the channel's inner planes held. The barriers use this stack's line-up, HSE06 edges for the channel, and dielectric-dependent PBE0 edges for the vibrating glass. The channel is two mirrored halves, whose backs are capped with hydrogen and face each other across a gap.", "check_against_measurements": {"summary": "Barriers for holes were compared with 18 photoemission values from three groups, mostly of simple oxides on GaN. A change of insulator within one group's values was 0.63 eV off, against 1.03 eV for predicting no change, but among the metal oxides alone it was hardly better than predicting no change. Barriers for electrons failed the same check (1.6 eV off, no better than no change), and oxynitrides, the interface's own dipole and the other properties are unchecked.", "properties": {"barrier for holes": {"bar": "missed, with an error in a change of 0.63 eV, where 0.5 was allowed and predicting no change gives 1.03", "least_change_taken_as_resolved": "0.65 eV"}}, "failed": {"barrier for electrons": "an error in a change of 1.63 eV, against a bar of 0.50 and 1.60 for predicting no change"}}, "known_limit": "Against 12 measured cases on GaN and SiC, ten of this method's conduction edges were within about 0.8 eV, as often high as low. MgO's was about 3 eV too low, and that of an oxide of Al and Ti 1.5 eV too high. So a change in the barrier for electrons between insulators was no better than predicting none.", "caveats": ["By our own rule, a cell is partly crystallised if its cations' strongest Bragg peak is over half a perfect crystal's. Glassy ones have 0.15 to 0.4 of it, and some lie between.", "The hybrid's gaps of these glasses can miss those of real films by about 2 eV either way. Silica's is 9.9 eV against a measured 8.9 (Afanas'ev and Stesmans, 2000), and MgO's barriers on GaN are 2.3 eV for holes and 0.1 for electrons, against a measured 1.2 and 2.8 (Supardan and colleagues, 2019)."], "quench_ps": 13.8, "partly_crystallised": false, "strongest_bragg_peak_of_the_cations": 0.295, "barriers_ev": {"electrons": 2.28, "holes": 0.723}, "r2scan_gap_at_one_k_point_ev": 2.28, "largest_force_left_ev_angstrom": 0.261, "structure_from_learned_potential": {"lattice_angstrom": [[9.567, 5.524, 0.0], [-9.567, 5.524, 0.0], [0.0, 0.0, 45.169]], "sites_fractional": [["Ga", 0.9985, 0.5052, 0.6203], ["Ga", 0.1691, 0.8433, 0.6162], ["Ga", 0.0017, 0.0095, 0.6208], ["Ga", 0.168, 0.3379, 0.6215], ["Ga", 0.3313, 0.6687, 0.6204], ["Ga", 0.3371, 0.1745, 0.6218], ["Ga", 0.5076, 0.5129, 0.62], ["Ga", 0.6687, 0.8385, 0.6185], ["Ga", 0.4985, 0.0029, 0.6221], ["Ga", 0.6697, 0.3426, 0.6225], ["Ga", 0.8457, 0.6783, 0.6201], ["Ga", 0.8346, 0.1775, 0.6208], ["N", 0.1665, 0.6716, 0.6062], ["N", 0.338, 0.0093, 0.6061], ["N", 0.1701, 0.1734, 0.6071], ["N", 0.3358, 0.504, 0.6071], ["N", 0.4998, 0.8369, 0.6072], ["N", 0.5032, 0.343, 0.6078], ["N", 0.6766, 0.6752, 0.6066], ["N", 0.8331, 0.0079, 0.607], ["N", 0.6646, 0.1721, 0.6079], ["N", 0.8328, 0.5067, 0.6064], ["N", 0.0024, 0.845, 0.6053], ["N", 0.0035, 0.3397, 0.6066], ["Ga", 0.1664, 0.6662, 0.5631], ["Ga", 0.335, 0.0022, 0.5631], ["Ga", 0.1675, 0.1676, 0.5639], ["Ga", 0.3332, 0.4999, 0.5636], ["Ga", 0.4995, 0.834, 0.5636], ["Ga", 0.5006, 0.3343, 0.5641], ["Ga", 0.6682, 0.6673, 0.5631], ["Ga", 0.8339, 0.0015, 0.5635], ["Ga", 0.6662, 0.1674, 0.5642], ["Ga", 0.8328, 0.5003, 0.5634], ["Ga", 0.9994, 0.8347, 0.5626], ["Ga", 0.0007, 0.334, 0.5635], ["N", 0.0, 0.5, 0.5495], ["N", 0.1667, 0.8333, 0.5495], ["N", 0.0, 0.0, 0.5495], ["N", 0.1667, 0.3333, 0.5495], ["N", 0.3333, 0.6667, 0.5495], ["N", 0.3333, 0.1667, 0.5495], ["N", 0.5, 0.5, 0.5495], ["N", 0.6667, 0.8333, 0.5495], ["N", 0.5, 0.0, 0.5495], ["N", 0.6667, 0.3333, 0.5495], ["N", 0.8333, 0.6667, 0.5495], ["N", 0.8333, 0.1667, 0.5495], ["Ga", 0.0, 0.5, 0.5062], ["Ga", 0.1667, 0.8333, 0.5062], ["Ga", 0.0, 0.0, 0.5062], ["Ga", 0.1667, 0.3333, 0.5062], ["Ga", 0.3333, 0.6667, 0.5062], ["Ga", 0.3333, 0.1667, 0.5062], ["Ga", 0.5, 0.5, 0.5062], ["Ga", 0.6667, 0.8333, 0.5062], ["Ga", 0.5, 0.0, 0.5062], ["Ga", 0.6667, 0.3333, 0.5062], ["Ga", 0.8333, 0.6667, 0.5062], ["Ga", 0.8333, 0.1667, 0.5062], ["N", 0.1667, 0.6667, 0.492], ["N", 0.3333, 1.0, 0.492], ["N", 0.1667, 0.1667, 0.492], ["N", 0.3333, 0.5, 0.492], ["N", 0.5, 0.8333, 0.492], ["N", 0.5, 0.3333, 0.492], ["N", 0.6667, 0.6667, 0.492], ["N", 0.8333, 1.0, 0.492], ["N", 0.6667, 0.1667, 0.492], ["N", 0.8333, 0.5, 0.492], ["N", 0.0, 0.8333, 0.492], ["N", 1.0, 0.3333, 0.492], ["Ga", 0.1667, 0.6667, 0.4487], ["Ga", 0.3333, 1.0, 0.4487], ["Ga", 0.1667, 0.1667, 0.4487], ["Ga", 0.3333, 0.5, 0.4487], ["Ga", 0.5, 0.8333, 0.4487], ["Ga", 0.5, 0.3333, 0.4487], ["Ga", 0.6667, 0.6667, 0.4487], ["Ga", 0.8333, 1.0, 0.4487], ["Ga", 0.6667, 0.1667, 0.4487], ["Ga", 0.8333, 0.5, 0.4487], ["Ga", 0.0, 0.8333, 0.4487], ["Ga", 1.0, 0.3333, 0.4487], ["N", 0.0, 0.5, 0.4345], ["N", 0.1667, 0.8333, 0.4345], ["N", 0.0, 0.0, 0.4345], ["N", 0.1667, 0.3333, 0.4345], ["N", 0.3333, 0.6667, 0.4345], ["N", 0.3333, 0.1667, 0.4345], ["N", 0.5, 0.5, 0.4345], ["N", 0.6667, 0.8333, 0.4345], ["N", 0.5, 0.0, 0.4345], ["N", 0.6667, 0.3333, 0.4345], ["N", 0.8333, 0.6667, 0.4345], ["N", 0.8333, 0.1667, 0.4345], ["Ga", 0.0, 0.5, 0.3912], ["Ga", 0.1667, 0.8333, 0.3912], ["Ga", 0.0, 0.0, 0.3912], ["Ga", 0.1667, 0.3333, 0.3912], ["Ga", 0.3333, 0.6667, 0.3912], ["Ga", 0.3333, 0.1667, 0.3912], ["Ga", 0.5, 0.5, 0.3912], ["Ga", 0.6667, 0.8333, 0.3912], ["Ga", 0.5, 0.0, 0.3912], ["Ga", 0.6667, 0.3333, 0.3912], ["Ga", 0.8333, 0.6667, 0.3912], ["Ga", 0.8333, 0.1667, 0.3912], ["N", 0.1667, 0.6667, 0.377], ["N", 0.3333, 1.0, 0.377], ["N", 0.1667, 0.1667, 0.377], ["N", 0.3333, 0.5, 0.377], ["N", 0.5, 0.8333, 0.377], ["N", 0.5, 0.3333, 0.377], ["N", 0.6667, 0.6667, 0.377], ["N", 0.8333, 1.0, 0.377], ["N", 0.6667, 0.1667, 0.377], ["N", 0.8333, 0.5, 0.377], ["N", 0.0, 0.8333, 0.377], ["N", 1.0, 0.3333, 0.377], ["H", 0.3333, 1.0, 0.3544], ["H", 0.1667, 0.1667, 0.3544], ["H", 0.3333, 0.5, 0.3544], ["H", 0.5, 0.8333, 0.3544], ["H", 0.6667, 0.6667, 0.3544], ["H", 0.6667, 0.1667, 0.3544], ["H", 0.8333, 0.5, 0.3544], ["H", 0.0, 0.8333, 0.3544], ["H", 1.0, 0.3333, 0.3544], ["Ga", 0.9956, 0.5001, 0.9983], ["Ga", 0.1748, 0.84, 0.9989], ["Ga", 0.0007, 0.0022, 0.0075], ["Ga", 0.1667, 0.341, 0.9993], ["Ga", 0.3369, 0.6695, 0.9994], ["Ga", 0.3381, 0.1663, 0.0006], ["Ga", 0.5041, 0.5026, 0.9999], ["Ga", 0.6699, 0.8293, 0.9993], ["Ga", 0.5091, 0.0005, 0.9979], ["Ga", 0.6725, 0.3393, 0.0024], ["Ga", 0.8355, 0.6641, 0.003], ["Ga", 0.8368, 0.1683, 0.0002], ["N", 0.1658, 0.6681, 0.0121], ["N", 0.3415, 0.0014, 0.0142], ["N", 0.1702, 0.171, 0.0127], ["N", 0.3359, 0.5023, 0.0142], ["N", 0.5055, 0.8347, 0.0137], ["N", 0.5003, 0.3339, 0.0142], ["N", 0.6701, 0.6667, 0.0154], ["N", 0.8332, 0.9993, 0.0152], ["N", 0.6695, 0.1682, 0.0139], ["N", 0.8375, 0.5013, 0.0169], ["N", 0.0058, 0.8365, 0.0137], ["N", 0.0003, 0.3368, 0.0144], ["Ga", 0.1662, 0.6661, 0.0565], ["Ga", 0.3352, 0.9999, 0.0573], ["Ga", 0.1692, 0.1696, 0.0579], ["Ga", 0.3341, 0.5009, 0.0572], ["Ga", 0.5006, 0.8337, 0.057], ["Ga", 0.5004, 0.3341, 0.0576], ["Ga", 0.6664, 0.6666, 0.0579], ["Ga", 0.8312, 0.9997, 0.0585], ["Ga", 0.6664, 0.1662, 0.0573], ["Ga", 0.8344, 0.4995, 0.0588], ["Ga", 0.0011, 0.8321, 0.0583], ["Ga", 0.9999, 0.3343, 0.0573], ["N", 0.0, 0.5, 0.0717], ["N", 0.1667, 0.8333, 0.0717], ["N", 0.0, 0.0, 0.0717], ["N", 0.1667, 0.3333, 0.0717], ["N", 0.3333, 0.6667, 0.0717], ["N", 0.3333, 0.1667, 0.0717], ["N", 0.5, 0.5, 0.0717], ["N", 0.6667, 0.8333, 0.0717], ["N", 0.5, 0.0, 0.0717], ["N", 0.6667, 0.3333, 0.0717], ["N", 0.8333, 0.6667, 0.0717], ["N", 0.8333, 0.1667, 0.0717], ["Ga", 0.0, 0.5, 0.115], ["Ga", 0.1667, 0.8333, 0.115], ["Ga", 0.0, 0.0, 0.115], ["Ga", 0.1667, 0.3333, 0.115], ["Ga", 0.3333, 0.6667, 0.115], ["Ga", 0.3333, 0.1667, 0.115], ["Ga", 0.5, 0.5, 0.115], ["Ga", 0.6667, 0.8333, 0.115], ["Ga", 0.5, 0.0, 0.115], ["Ga", 0.6667, 0.3333, 0.115], ["Ga", 0.8333, 0.6667, 0.115], ["Ga", 0.8333, 0.1667, 0.115], ["N", 0.1667, 0.6667, 0.1292], ["N", 0.3333, 1.0, 0.1292], ["N", 0.1667, 0.1667, 0.1292], ["N", 0.3333, 0.5, 0.1292], ["N", 0.5, 0.8333, 0.1292], ["N", 0.5, 0.3333, 0.1292], ["N", 0.6667, 0.6667, 0.1292], ["N", 0.8333, 1.0, 0.1292], ["N", 0.6667, 0.1667, 0.1292], ["N", 0.8333, 0.5, 0.1292], ["N", 0.0, 0.8333, 0.1292], ["N", 1.0, 0.3333, 0.1292], ["Ga", 0.1667, 0.6667, 0.1725], ["Ga", 0.3333, 1.0, 0.1725], ["Ga", 0.1667, 0.1667, 0.1725], ["Ga", 0.3333, 0.5, 0.1725], ["Ga", 0.5, 0.8333, 0.1725], ["Ga", 0.5, 0.3333, 0.1725], ["Ga", 0.6667, 0.6667, 0.1725], ["Ga", 0.8333, 1.0, 0.1725], ["Ga", 0.6667, 0.1667, 0.1725], ["Ga", 0.8333, 0.5, 0.1725], ["Ga", 0.0, 0.8333, 0.1725], ["Ga", 1.0, 0.3333, 0.1725], ["N", 0.0, 0.5, 0.1867], ["N", 0.1667, 0.8333, 0.1867], ["N", 0.0, 0.0, 0.1867], ["N", 0.1667, 0.3333, 0.1867], ["N", 0.3333, 0.6667, 0.1867], ["N", 0.3333, 0.1667, 0.1867], ["N", 0.5, 0.5, 0.1867], ["N", 0.6667, 0.8333, 0.1867], ["N", 0.5, 0.0, 0.1867], ["N", 0.6667, 0.3333, 0.1867], ["N", 0.8333, 0.6667, 0.1867], ["N", 0.8333, 0.1667, 0.1867], ["Ga", 0.0, 0.5, 0.23], ["Ga", 0.1667, 0.8333, 0.23], ["Ga", 0.0, 0.0, 0.23], ["Ga", 0.1667, 0.3333, 0.23], ["Ga", 0.3333, 0.6667, 0.23], ["Ga", 0.3333, 0.1667, 0.23], ["Ga", 0.5, 0.5, 0.23], ["Ga", 0.6667, 0.8333, 0.23], ["Ga", 0.5, 0.0, 0.23], ["Ga", 0.6667, 0.3333, 0.23], ["Ga", 0.8333, 0.6667, 0.23], ["Ga", 0.8333, 0.1667, 0.23], ["N", 0.1667, 0.6667, 0.2442], ["N", 0.3333, 1.0, 0.2442], ["N", 0.1667, 0.1667, 0.2442], ["N", 0.3333, 0.5, 0.2442], ["N", 0.5, 0.8333, 0.2442], ["N", 0.5, 0.3333, 0.2442], ["N", 0.6667, 0.6667, 0.2442], ["N", 0.8333, 1.0, 0.2442], ["N", 0.6667, 0.1667, 0.2442], ["N", 0.8333, 0.5, 0.2442], ["N", 0.0, 0.8333, 0.2442], ["N", 1.0, 0.3333, 0.2442], ["H", 0.3333, 1.0, 0.2668], ["H", 0.1667, 0.1667, 0.2668], ["H", 0.3333, 0.5, 0.2668], ["H", 0.5, 0.8333, 0.2668], ["H", 0.6667, 0.6667, 0.2668], ["H", 0.6667, 0.1667, 0.2668], ["H", 0.8333, 0.5, 0.2668], ["H", 0.0, 0.8333, 0.2668], ["H", 1.0, 0.3333, 0.2668], ["O", 0.1566, 0.8465, 0.6572], ["Lu", 0.2985, 0.808, 0.6851], ["O", 0.7737, 0.6715, 0.7819], ["O", 0.928, 0.8147, 0.8514], ["O", 0.6631, 0.3526, 0.6634], ["O", 0.3325, 0.8546, 0.7309], ["O", 0.1762, 0.1399, 0.8845], ["O", 0.9029, 0.7047, 0.6621], ["O", 0.5348, 0.6996, 0.7031], ["O", 0.5282, 0.5743, 0.6606], ["O", 0.8397, 0.8906, 0.721], ["O", 0.5342, 0.0046, 0.9565], ["O", 0.4745, 0.5677, 0.7634], ["Lu", 0.9801, 0.3251, 0.9314], ["Lu", 0.2039, 0.9843, 0.7525], ["Lu", 0.1827, 0.5057, 0.8651], ["O", 0.6868, 0.1187, 0.788], ["O", 0.4684, 0.9875, 0.663], ["Lu", 0.8287, 0.021, 0.6845], ["O", 0.7405, 0.8317, 0.8995], ["O", 0.9979, 0.434, 0.8902], ["Lu", 0.3534, 0.8228, 0.9261], ["O", 0.3482, 0.0181, 0.9183], ["O", 0.3457, 0.1443, 0.9593], ["Lu", 0.8032, 0.5199, 0.692], ["Lu", 0.5314, 0.7148, 0.8769], ["Lu", 0.5197, 0.1713, 0.6877], ["Lu", 0.3359, 0.5027, 0.6891], ["O", 0.6237, 0.4841, 0.7198], ["O", 0.21, 0.8842, 0.9581], ["O", 0.5813, 0.2683, 0.7665], ["Lu", 0.8, 0.4036, 0.8829], ["B", 0.9399, 0.8494, 0.7194], ["O", 0.9667, 0.4935, 0.6597], ["B", 0.1162, 0.2056, 0.898], ["O", 0.4196, 0.8488, 0.786], ["O", 0.0561, 0.4317, 0.8214], ["Lu", 0.6723, 0.6859, 0.7408], ["O", 0.7388, 0.277, 0.8429], ["Lu", 0.5034, 0.0375, 0.7565], ["O", 0.9746, 0.1374, 0.9057], ["Lu", 0.856, 0.0406, 0.7578], ["O", 0.9456, 0.4841, 0.9575], ["B", 0.1562, 0.5481, 0.8075], ["O", 0.4745, 0.0079, 0.8355], ["O", 0.6692, 0.8278, 0.6608], ["Lu", 0.2015, 0.1683, 0.8151], ["Lu", 0.4515, 0.3427, 0.747], ["O", 0.8288, 0.9602, 0.8008], ["Lu", 0.3979, 0.7118, 0.7525], ["O", 0.7412, 0.0264, 0.8507], ["Lu", 0.4745, 0.507, 0.8124], ["Lu", 0.1772, 0.1514, 0.6899], ["O", 0.8898, 0.7127, 0.727], ["Lu", 0.903, 0.9901, 0.8674], ["O", 0.554, 0.2705, 0.8889], ["O", 0.6544, 0.1436, 0.7212], ["O", 0.1291, 0.7758, 0.8585], ["O", 0.6994, 0.826, 0.9595], ["B", 0.0391, 0.7498, 0.6722], ["O", 0.0326, 0.1667, 0.8374], ["O", 0.9483, 0.2564, 0.7716], ["O", 0.0745, 0.9449, 0.7128], ["Lu", 0.1567, 0.3624, 0.7534], ["Lu", 0.6056, 0.0877, 0.8716], ["O", 0.3246, 0.6466, 0.8984], ["B", 0.762, 0.5431, 0.7893], ["O", 0.319, 0.658, 0.6611], ["O", 0.7928, 0.5174, 0.9197], ["O", 0.8549, 0.5073, 0.7773], ["O", 0.0973, 0.7958, 0.778], ["O", 0.9038, 0.4384, 0.7203], ["Lu", 0.5621, 0.2036, 0.9332], ["O", 0.5399, 0.9081, 0.8999], ["O", 0.3439, 0.1794, 0.6624], ["Lu", 0.0444, 0.6314, 0.7462], ["O", 0.3529, 0.4735, 0.8515], ["Lu", 0.7823, 0.3013, 0.7553], ["O", 0.1413, 0.9581, 0.8297], ["O", 0.7434, 0.2107, 0.9103], ["O", 0.293, 0.3304, 0.7827], ["O", 0.6925, 0.3735, 0.9621], ["Lu", 0.3427, 0.5125, 0.9349], ["B", 0.0669, 0.8462, 0.8504], ["Lu", 0.6134, 0.9057, 0.8094], ["O", 0.345, 0.682, 0.9589], ["O", 0.0705, 0.7015, 0.6973], ["B", 0.2924, 0.0151, 0.9454], ["O", 0.5159, 0.5408, 0.9018], ["B", 0.5806, 0.7037, 0.6745], ["O", 0.9945, 0.0281, 0.6612], ["Lu", 0.6957, 0.6544, 0.9319], ["O", 0.3525, 0.0636, 0.7873], ["O", 0.2491, 0.652, 0.8255], ["Lu", 0.5536, 0.2248, 0.8139], ["Lu", 0.8826, 0.216, 0.8202], ["O", 0.0645, 0.0402, 0.7729], ["O", 0.1688, 0.3409, 0.6633], ["O", 0.2836, 0.3322, 0.719], ["Lu", 0.9959, 0.361, 0.6872], ["O", 0.1975, 0.3496, 0.9023], ["O", 0.1721, 0.5591, 0.7763], ["Lu", 0.3914, 0.3287, 0.8786], ["O", 0.8374, 0.1883, 0.6617], ["O", 0.3721, 0.1389, 0.7235], ["B", 0.8243, 0.5054, 0.9503], ["O", 0.1596, 0.3702, 0.9597], ["Lu", 0.7203, 0.9878, 0.9309], ["Lu", 0.2766, 0.8647, 0.8172], ["O", 0.571, 0.7168, 0.8307], ["O", 0.8513, 0.1534, 0.9607], ["O", 0.5109, 0.5187, 0.9597], ["O", 0.6294, 0.8659, 0.7562], ["O", 0.4099, 0.2805, 0.8335], ["O", 0.8398, 0.6356, 0.9634], ["Lu", 0.9436, 0.8534, 0.8013], ["O", 0.209, 0.5381, 0.7201], ["O", 0.6527, 0.463, 0.8078], ["O", 0.9819, 0.1821, 0.7152]]}, "structure_after_r2scan": {"lattice_angstrom": [[9.567, 5.524, 0.0], [-9.567, 5.524, 0.0], [0.0, 0.0, 45.169]], "sites_fractional": [["Ga", 0.9966, 0.4983, 0.6208], ["Ga", 0.1675, 0.8381, 0.6171], ["Ga", 0.9982, 0.0026, 0.6214], ["Ga", 0.1668, 0.3312, 0.6217], ["Ga", 0.3296, 0.6609, 0.621], ["Ga", 0.3354, 0.1684, 0.622], ["Ga", 0.5065, 0.5067, 0.6198], ["Ga", 0.6665, 0.8323, 0.6192], ["Ga", 0.4964, 0.9961, 0.622], ["Ga", 0.6675, 0.3355, 0.6226], ["Ga", 0.844, 0.6724, 0.6206], ["Ga", 0.8335, 0.1715, 0.6214], ["N", 0.1655, 0.6667, 0.6066], ["N", 0.336, 0.0033, 0.6061], ["N", 0.1675, 0.1662, 0.6072], ["N", 0.3346, 0.4978, 0.6068], ["N", 0.4978, 0.8302, 0.6073], ["N", 0.5015, 0.337, 0.6076], ["N", 0.6757, 0.6705, 0.6066], ["N", 0.8307, 0.0019, 0.607], ["N", 0.6635, 0.1661, 0.6079], ["N", 0.8311, 0.5013, 0.6065], ["N", 0.0008, 0.8393, 0.6056], ["N", 0.0024, 0.334, 0.6067], ["Ga", 0.1663, 0.6658, 0.5636], ["Ga", 0.3346, 0.0015, 0.5634], ["Ga", 0.1671, 0.1668, 0.5641], ["Ga", 0.3329, 0.4992, 0.5637], ["Ga", 0.4993, 0.8333, 0.5639], ["Ga", 0.5003, 0.3336, 0.5642], ["Ga", 0.6684, 0.6671, 0.5633], ["Ga", 0.8334, 0.0009, 0.5638], ["Ga", 0.6661, 0.1667, 0.5644], ["Ga", 0.8326, 0.4998, 0.5637], ["Ga", 0.9994, 0.8343, 0.563], ["Ga", 0.0006, 0.3333, 0.5638], ["N", 0.0, 0.5, 0.5495], ["N", 0.1667, 0.8333, 0.5495], ["N", 0.0, 0.0, 0.5495], ["N", 0.1667, 0.3333, 0.5495], ["N", 0.3333, 0.6667, 0.5495], ["N", 0.3333, 0.1667, 0.5495], ["N", 0.5, 0.5, 0.5495], ["N", 0.6667, 0.8333, 0.5495], ["N", 0.5, 0.0, 0.5495], ["N", 0.6667, 0.3333, 0.5495], ["N", 0.8333, 0.6667, 0.5495], ["N", 0.8333, 0.1667, 0.5495], ["Ga", 0.0, 0.5, 0.5062], ["Ga", 0.1667, 0.8333, 0.5062], ["Ga", 0.0, 0.0, 0.5062], ["Ga", 0.1667, 0.3333, 0.5062], ["Ga", 0.3333, 0.6667, 0.5062], ["Ga", 0.3333, 0.1667, 0.5062], ["Ga", 0.5, 0.5, 0.5062], ["Ga", 0.6667, 0.8333, 0.5062], ["Ga", 0.5, 0.0, 0.5062], ["Ga", 0.6667, 0.3333, 0.5062], ["Ga", 0.8333, 0.6667, 0.5062], ["Ga", 0.8333, 0.1667, 0.5062], ["N", 0.1667, 0.6667, 0.492], ["N", 0.3333, 1.0, 0.492], ["N", 0.1667, 0.1667, 0.492], ["N", 0.3333, 0.5, 0.492], ["N", 0.5, 0.8333, 0.492], ["N", 0.5, 0.3333, 0.492], ["N", 0.6667, 0.6667, 0.492], ["N", 0.8333, 1.0, 0.492], ["N", 0.6667, 0.1667, 0.492], ["N", 0.8333, 0.5, 0.492], ["N", 0.0, 0.8333, 0.492], ["N", 1.0, 0.3333, 0.492], ["Ga", 0.1667, 0.6667, 0.4487], ["Ga", 0.3333, 1.0, 0.4487], ["Ga", 0.1667, 0.1667, 0.4487], ["Ga", 0.3333, 0.5, 0.4487], ["Ga", 0.5, 0.8333, 0.4487], ["Ga", 0.5, 0.3333, 0.4487], ["Ga", 0.6667, 0.6667, 0.4487], ["Ga", 0.8333, 1.0, 0.4487], ["Ga", 0.6667, 0.1667, 0.4487], ["Ga", 0.8333, 0.5, 0.4487], ["Ga", 0.0, 0.8333, 0.4487], ["Ga", 1.0, 0.3333, 0.4487], ["N", 0.0, 0.5, 0.4345], ["N", 0.1667, 0.8333, 0.4345], ["N", 0.0, 0.0, 0.4345], ["N", 0.1667, 0.3333, 0.4345], ["N", 0.3333, 0.6667, 0.4345], ["N", 0.3333, 0.1667, 0.4345], ["N", 0.5, 0.5, 0.4345], ["N", 0.6667, 0.8333, 0.4345], ["N", 0.5, 0.0, 0.4345], ["N", 0.6667, 0.3333, 0.4345], ["N", 0.8333, 0.6667, 0.4345], ["N", 0.8333, 0.1667, 0.4345], ["Ga", 0.0, 0.5, 0.3912], ["Ga", 0.1667, 0.8333, 0.3912], ["Ga", 0.0, 0.0, 0.3912], ["Ga", 0.1667, 0.3333, 0.3912], ["Ga", 0.3333, 0.6667, 0.3912], ["Ga", 0.3333, 0.1667, 0.3912], ["Ga", 0.5, 0.5, 0.3912], ["Ga", 0.6667, 0.8333, 0.3912], ["Ga", 0.5, 0.0, 0.3912], ["Ga", 0.6667, 0.3333, 0.3912], ["Ga", 0.8333, 0.6667, 0.3912], ["Ga", 0.8333, 0.1667, 0.3912], ["N", 0.1667, 0.6667, 0.377], ["N", 0.3333, 1.0, 0.377], ["N", 0.1667, 0.1667, 0.377], ["N", 0.3333, 0.5, 0.377], ["N", 0.5, 0.8333, 0.377], ["N", 0.5, 0.3333, 0.377], ["N", 0.6667, 0.6667, 0.377], ["N", 0.8333, 1.0, 0.377], ["N", 0.6667, 0.1667, 0.377], ["N", 0.8333, 0.5, 0.377], ["N", 0.0, 0.8333, 0.377], ["N", 1.0, 0.3333, 0.377], ["H", 0.3333, 1.0, 0.3544], ["H", 0.1667, 0.1667, 0.3544], ["H", 0.3333, 0.5, 0.3544], ["H", 0.5, 0.8333, 0.3544], ["H", 0.6667, 0.6667, 0.3544], ["H", 0.6667, 0.1667, 0.3544], ["H", 0.8333, 0.5, 0.3544], ["H", 0.0, 0.8333, 0.3544], ["H", 1.0, 0.3333, 0.3544], ["Ga", 0.993, 0.4968, 0.9977], ["Ga", 0.172, 0.8376, 0.9989], ["Ga", 0.9979, 0.0005, 0.0068], ["Ga", 0.1643, 0.3389, 0.9993], ["Ga", 0.3341, 0.6678, 0.9982], ["Ga", 0.3359, 0.1635, 0.0006], ["Ga", 0.5004, 0.5, 0.9996], ["Ga", 0.6673, 0.8259, 1.0], ["Ga", 0.5069, 0.9984, 0.9986], ["Ga", 0.6703, 0.3373, 0.0027], ["Ga", 0.8329, 0.6615, 0.0022], ["Ga", 0.8342, 0.1657, 0.0005], ["N", 0.1635, 0.6658, 0.0119], ["N", 0.3386, 0.9986, 0.0145], ["N", 0.1682, 0.169, 0.0128], ["N", 0.3336, 0.5015, 0.014], ["N", 0.5021, 0.831, 0.0138], ["N", 0.4979, 0.3318, 0.0143], ["N", 0.6676, 0.6625, 0.0154], ["N", 0.8309, 0.9967, 0.0156], ["N", 0.668, 0.167, 0.0144], ["N", 0.8363, 0.4998, 0.0168], ["N", 0.003, 0.8346, 0.0135], ["N", 0.9981, 0.3349, 0.0144], ["Ga", 0.1659, 0.6657, 0.0561], ["Ga", 0.3348, 0.9995, 0.0573], ["Ga", 0.1687, 0.1693, 0.0576], ["Ga", 0.3338, 0.501, 0.0569], ["Ga", 0.4998, 0.833, 0.0568], ["Ga", 0.5, 0.334, 0.0574], ["Ga", 0.6662, 0.666, 0.0578], ["Ga", 0.8311, 0.9995, 0.0585], ["Ga", 0.6663, 0.1662, 0.0573], ["Ga", 0.8344, 0.4996, 0.0585], ["Ga", 0.0007, 0.832, 0.0579], ["Ga", 0.9995, 0.3344, 0.0571], ["N", 0.0, 0.5, 0.0717], ["N", 0.1667, 0.8333, 0.0717], ["N", 0.0, 0.0, 0.0717], ["N", 0.1667, 0.3333, 0.0717], ["N", 0.3333, 0.6667, 0.0717], ["N", 0.3333, 0.1667, 0.0717], ["N", 0.5, 0.5, 0.0717], ["N", 0.6667, 0.8333, 0.0717], ["N", 0.5, 0.0, 0.0717], ["N", 0.6667, 0.3333, 0.0717], ["N", 0.8333, 0.6667, 0.0717], ["N", 0.8333, 0.1667, 0.0717], ["Ga", 0.0, 0.5, 0.115], ["Ga", 0.1667, 0.8333, 0.115], ["Ga", 0.0, 0.0, 0.115], ["Ga", 0.1667, 0.3333, 0.115], ["Ga", 0.3333, 0.6667, 0.115], ["Ga", 0.3333, 0.1667, 0.115], ["Ga", 0.5, 0.5, 0.115], ["Ga", 0.6667, 0.8333, 0.115], ["Ga", 0.5, 0.0, 0.115], ["Ga", 0.6667, 0.3333, 0.115], ["Ga", 0.8333, 0.6667, 0.115], ["Ga", 0.8333, 0.1667, 0.115], ["N", 0.1667, 0.6667, 0.1292], ["N", 0.3333, 1.0, 0.1292], ["N", 0.1667, 0.1667, 0.1292], ["N", 0.3333, 0.5, 0.1292], ["N", 0.5, 0.8333, 0.1292], ["N", 0.5, 0.3333, 0.1292], ["N", 0.6667, 0.6667, 0.1292], ["N", 0.8333, 1.0, 0.1292], ["N", 0.6667, 0.1667, 0.1292], ["N", 0.8333, 0.5, 0.1292], ["N", 0.0, 0.8333, 0.1292], ["N", 1.0, 0.3333, 0.1292], ["Ga", 0.1667, 0.6667, 0.1725], ["Ga", 0.3333, 1.0, 0.1725], ["Ga", 0.1667, 0.1667, 0.1725], ["Ga", 0.3333, 0.5, 0.1725], ["Ga", 0.5, 0.8333, 0.1725], ["Ga", 0.5, 0.3333, 0.1725], ["Ga", 0.6667, 0.6667, 0.1725], ["Ga", 0.8333, 1.0, 0.1725], ["Ga", 0.6667, 0.1667, 0.1725], ["Ga", 0.8333, 0.5, 0.1725], ["Ga", 0.0, 0.8333, 0.1725], ["Ga", 1.0, 0.3333, 0.1725], ["N", 0.0, 0.5, 0.1867], ["N", 0.1667, 0.8333, 0.1867], ["N", 0.0, 0.0, 0.1867], ["N", 0.1667, 0.3333, 0.1867], ["N", 0.3333, 0.6667, 0.1867], ["N", 0.3333, 0.1667, 0.1867], ["N", 0.5, 0.5, 0.1867], ["N", 0.6667, 0.8333, 0.1867], ["N", 0.5, 0.0, 0.1867], ["N", 0.6667, 0.3333, 0.1867], ["N", 0.8333, 0.6667, 0.1867], ["N", 0.8333, 0.1667, 0.1867], ["Ga", 0.0, 0.5, 0.23], ["Ga", 0.1667, 0.8333, 0.23], ["Ga", 0.0, 0.0, 0.23], ["Ga", 0.1667, 0.3333, 0.23], ["Ga", 0.3333, 0.6667, 0.23], ["Ga", 0.3333, 0.1667, 0.23], ["Ga", 0.5, 0.5, 0.23], ["Ga", 0.6667, 0.8333, 0.23], ["Ga", 0.5, 0.0, 0.23], ["Ga", 0.6667, 0.3333, 0.23], ["Ga", 0.8333, 0.6667, 0.23], ["Ga", 0.8333, 0.1667, 0.23], ["N", 0.1667, 0.6667, 0.2442], ["N", 0.3333, 1.0, 0.2442], ["N", 0.1667, 0.1667, 0.2442], ["N", 0.3333, 0.5, 0.2442], ["N", 0.5, 0.8333, 0.2442], ["N", 0.5, 0.3333, 0.2442], ["N", 0.6667, 0.6667, 0.2442], ["N", 0.8333, 1.0, 0.2442], ["N", 0.6667, 0.1667, 0.2442], ["N", 0.8333, 0.5, 0.2442], ["N", 0.0, 0.8333, 0.2442], ["N", 1.0, 0.3333, 0.2442], ["H", 0.3333, 1.0, 0.2668], ["H", 0.1667, 0.1667, 0.2668], ["H", 0.3333, 0.5, 0.2668], ["H", 0.5, 0.8333, 0.2668], ["H", 0.6667, 0.6667, 0.2668], ["H", 0.6667, 0.1667, 0.2668], ["H", 0.8333, 0.5, 0.2668], ["H", 0.0, 0.8333, 0.2668], ["H", 1.0, 0.3333, 0.2668], ["O", 0.1525, 0.8366, 0.6581], ["Lu", 0.2944, 0.7893, 0.6847], ["O", 0.7685, 0.6533, 0.7828], ["O", 0.9303, 0.8102, 0.8534], ["O", 0.657, 0.3362, 0.6632], ["O", 0.331, 0.8172, 0.7298], ["O", 0.1797, 0.1343, 0.8833], ["O", 0.8987, 0.6906, 0.6623], ["O", 0.532, 0.6784, 0.7033], ["O", 0.5282, 0.5602, 0.6602], ["O", 0.8296, 0.8699, 0.7214], ["O", 0.5332, 0.003, 0.9581], ["O", 0.465, 0.5324, 0.7636], ["Lu", 0.973, 0.3083, 0.9305], ["Lu", 0.189, 0.9785, 0.7556], ["Lu", 0.1663, 0.4751, 0.8636], ["O", 0.6708, 0.0867, 0.7875], ["O", 0.4634, 0.9732, 0.6627], ["Lu", 0.8204, 0.0092, 0.6862], ["O", 0.7284, 0.8197, 0.9018], ["O", 0.9865, 0.4167, 0.8898], ["Lu", 0.3228, 0.8011, 0.9232], ["O", 0.3441, 0.0109, 0.9187], ["O", 0.3439, 0.1385, 0.9598], ["Lu", 0.7987, 0.503, 0.6918], ["Lu", 0.5289, 0.7182, 0.878], ["Lu", 0.515, 0.1546, 0.6881], ["Lu", 0.336, 0.477, 0.6899], ["O", 0.614, 0.4592, 0.719], ["O", 0.202, 0.8784, 0.9581], ["O", 0.5732, 0.2406, 0.7647], ["Lu", 0.7885, 0.3853, 0.8824], ["B", 0.9297, 0.8281, 0.7197], ["O", 0.9629, 0.4775, 0.6598], ["B", 0.1122, 0.1923, 0.8976], ["O", 0.4012, 0.814, 0.7864], ["O", 0.0367, 0.4003, 0.8206], ["Lu", 0.6639, 0.6618, 0.7411], ["O", 0.7239, 0.2495, 0.8432], ["Lu", 0.4884, 0.0029, 0.755], ["O", 0.9732, 0.1192, 0.9068], ["Lu", 0.8368, 0.0107, 0.7597], ["O", 0.9403, 0.475, 0.9572], ["B", 0.1343, 0.5187, 0.8067], ["O", 0.4632, 0.9777, 0.8355], ["O", 0.6617, 0.8154, 0.6613], ["Lu", 0.1949, 0.173, 0.8233], ["Lu", 0.4462, 0.3192, 0.747], ["O", 0.8122, 0.9399, 0.8042], ["Lu", 0.3826, 0.6766, 0.7534], ["O", 0.7098, 0.9865, 0.8538], ["Lu", 0.4639, 0.4785, 0.8118], ["Lu", 0.1685, 0.1249, 0.6899], ["O", 0.8774, 0.6895, 0.7265], ["Lu", 0.8839, 0.9698, 0.8694], ["O", 0.5511, 0.2588, 0.8904], ["O", 0.6481, 0.1135, 0.7202], ["O", 0.1409, 0.7885, 0.8619], ["O", 0.694, 0.816, 0.9606], ["B", 0.0347, 0.7372, 0.6728], ["O", 0.0076, 0.1482, 0.8415], ["O", 0.9316, 0.2283, 0.772], ["O", 0.0658, 0.9222, 0.714], ["Lu", 0.1393, 0.3238, 0.7533], ["Lu", 0.5851, 0.0668, 0.8723], ["O", 0.3117, 0.6297, 0.8959], ["B", 0.7543, 0.522, 0.7884], ["O", 0.3163, 0.6385, 0.6615], ["O", 0.786, 0.5054, 0.9194], ["O", 0.8458, 0.4859, 0.7761], ["O", 0.0863, 0.7812, 0.7779], ["O", 0.8961, 0.4196, 0.7201], ["Lu", 0.56, 0.1935, 0.9343], ["O", 0.521, 0.8933, 0.9026], ["O", 0.3404, 0.166, 0.6624], ["Lu", 0.0344, 0.6153, 0.7465], ["O", 0.3042, 0.4034, 0.846], ["Lu", 0.7731, 0.2756, 0.7539], ["O", 0.1377, 0.9527, 0.8289], ["O", 0.7366, 0.1934, 0.911], ["O", 0.2781, 0.2912, 0.7833], ["O", 0.6878, 0.3671, 0.9625], ["Lu", 0.333, 0.5041, 0.9337], ["B", 0.0724, 0.8494, 0.8518], ["Lu", 0.5919, 0.8759, 0.8108], ["O", 0.3345, 0.6761, 0.9576], ["O", 0.0661, 0.6848, 0.6972], ["B", 0.2891, 0.009, 0.9457], ["O", 0.5057, 0.5328, 0.9002], ["B", 0.5763, 0.688, 0.6745], ["O", 0.9839, 0.0097, 0.6617], ["Lu", 0.6864, 0.642, 0.9317], ["O", 0.35, 0.0334, 0.7866], ["O", 0.2176, 0.6256, 0.8255], ["Lu", 0.5426, 0.1956, 0.8119], ["Lu", 0.8619, 0.1872, 0.82], ["O", 0.036, 0.0173, 0.7727], ["O", 0.1681, 0.3243, 0.6631], ["O", 0.2759, 0.302, 0.7192], ["Lu", 0.001, 0.3517, 0.6881], ["O", 0.1871, 0.3364, 0.9029], ["O", 0.1563, 0.5279, 0.7758], ["Lu", 0.3924, 0.3154, 0.8793], ["O", 0.838, 0.1769, 0.6619], ["O", 0.362, 0.1075, 0.7234], ["B", 0.8194, 0.4967, 0.9499], ["O", 0.1542, 0.365, 0.96], ["Lu", 0.7043, 0.976, 0.9328], ["Lu", 0.2629, 0.8433, 0.8169], ["O", 0.5429, 0.6816, 0.8324], ["O", 0.8469, 0.1434, 0.9614], ["O", 0.5009, 0.5117, 0.9595], ["O", 0.6155, 0.8288, 0.7584], ["O", 0.4159, 0.2585, 0.8354], ["O", 0.8346, 0.6282, 0.9628], ["Lu", 0.9322, 0.8382, 0.8032], ["O", 0.1977, 0.5008, 0.7196], ["O", 0.6411, 0.4363, 0.8057], ["O", 0.9787, 0.1662, 0.7158]]}, "definitions": "The barrier for holes is the channel's valence edge less the insulator's, and that for electrons is the insulator's conduction edge less the channel's. By our own rule, the glass's valence edge passes over one filled level for every 20 anions, which in oxides usually puts it 0.2 to 0.7 eV under the highest, and with nitrogen can put it further. Its conduction edge passes over up to as many empty levels that are spread over fewer than ten atoms.", "run_times": ["r²SCAN and HSE06 on the channel's crystal (4 atoms): 11 s on 16 vCPUs (Intel Xeon).", "melt, quench and vibrations of the glass with PET-MAD, 6 runs (100 atoms): 1,889 to 2,321 s each on 4 vCPUs (AMD EPYC).", "r²SCAN relaxation of the glass in the DFT code, 6 runs (100 atoms): 210 to 1,220 s each on 16 vCPUs (AMD EPYC, Intel Xeon).", "levels of the glass in the DFT code, once with HSE06 and twice with dielectric-dependent PBE0, 6 runs (100 atoms): 489 to 1,561 s each on 16 vCPUs (Intel Xeon).", "melt and quench of the insulator on the channel with PET-MAD, 10 runs (287 atoms): 916 to 2,690 s each on 16 vCPUs (AMD EPYC, Intel Xeon).", "r²SCAN relaxation of the stack in the DFT code, 10 runs (377 atoms): 403 to 1,045 s each on 16 vCPUs (Intel Xeon)."]}